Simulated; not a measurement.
{"formula": "KCl2F8", "space_group": "I422", "property": "electric field gradients and quadrupole couplings", "method": {"name": "r²SCAN", "program": "dft", "known_error": "In our tests on 74 crystals, none a known magnet or with a U, 83 quadrupole couplings lay typically 10% from the measured ones, but small ones can be far off, and in four salts with nearly degenerate d orbitals Fe's Mössbauer splittings were mostly 1.6 to 3 times too large."}, "notes": ["The gradients are for atoms at rest. Vzz is the tensor's principal value of largest size. A coupling is the size of eQVzz/h, for the isotope's tabulated quadrupole moment Q (Stone, IAEA, INDC(NDS)-0833, 2021).", "The gradients are those of the magnetic state, whose order, uneven filling of the orbitals or slight distortion can give a site a gradient or an asymmetry that the structure's symmetry forbids. Where it makes a site's atoms differ, the largest is given. An NQR line leaves out the hyperfine field of that order, which would split it.", "The remaining notes are on the crystal's structure and ground state.", "Without a U, r²SCAN can turn an insulating oxide or halide with moments into a metal.", "r²SCAN can give a metal moments that are too large, or that the real one lacks, and can choose the wrong order."], "caution": "Some of these results are doubtful; see the notes after them.", "structure": {"cell": {"a": 5.845, "c": 11.514}, "sites": [["K", "2a", 0, 0, 0], ["Cl", "4d", 0, 0.5, 0.25], ["F", "16k", 0.1496, 0.3465, 0.8586]], "relaxed_in": "r²SCAN", "starting_structure": "a calculated one from the Alexandria database"}, "values": {"sites": {"K": {"Vzz_1e21_V_per_m2": -0.13, "asymmetry": 0.0, "isotope": "39K", "quadrupole_coupling_size_MHz": 0.187, "highest_NQR_line_MHz": 0.093}, "Cl": {"Vzz_1e21_V_per_m2": -59.4, "asymmetry": 0.0, "Vzz_axis": "at right angles to c", "isotope": "35Cl", "quadrupole_coupling_size_MHz": 117, "highest_NQR_line_MHz": 58.7}, "F": {"Vzz_1e21_V_per_m2": 22.1, "asymmetry": 0.17}}}, "ground_state": {"method": "r²SCAN", "program": "dft", "energy_above_hull_meV_per_atom": 70, "magnetic_order": "ferromagnetic", "kind_of_order_is_decided_in_this_method": false}, "notes_on_the_results": {"notes": ["Among the atoms of Cl, Vzz lies along 2 different directions.", "By Löwdin's projections, Cl's p orbital along the axis of Vzz holds 1.76 electrons, and the two across it 0.90 each on average. These counts move charge from anions to cations, so they compare only between sites with like neighbours, and to about 0.03 electron. In our tests such counts followed large changes of a gradient, but not always those of about 10%.", "At K and F, a coarser mesh of k-points may change the gradient by up to a quarter, or by 0.04 × 10²¹ V/m² where it is small.", "The remaining notes are on the crystal's structure and ground state.", "The magnetic order is undecided, since a rougher run with opposed spins, which are slight within the atomic spheres, ended near or below parallel spins and wasn't followed up.", "The ground state's Fermi level lies less than 0.1 eV above a gap of about 0.5 eV, with 1 electron between them for every 11 atoms, and less than 0.1 eV below a gap of about 4.2 eV, with 1 hole between them for every 11 atoms."]}, "run_times": {"this_property": ["r²SCAN single point with electric field gradients, 2 runs (11 atoms, spin-polarised): 14 s (432 k-points) and 31 s (972 k-points) on 16 vCPUs.", "r²SCAN single point (11 atoms, 432 k-points, spin-polarised): 18 s on 16 vCPUs (Intel Xeon).", "Together these used 17 vCPU-minutes."]}}